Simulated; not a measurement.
{"formula": "AgGaTeSe", "space_group": "I2_12_12_1", "property": "piezoelectric response", "method": {"name": "r²SCAN+rVV10, from the Berry phases and stresses of strained cells, the Born charges and the vibrations at Γ, at 0 K, with the response to a field in r²SCAN", "program": "dft", "known_error": "In our tests of r²SCAN on three crystals like wurtzite, d₃₃ was 2 to 20% from the measured one, and a soft crystal's coefficients, or those whose electrons' and atoms' parts largely cancel, can be much further off."}, "notes": ["The coefficients are the independent ones of one domain, in Voigt's notation, with x along a and y in the plane of a and b. e is for a held strain, and d for a free crystal. Both change sign in the inverted crystal.", "The values leave out spin–orbit coupling.", "The remaining notes are on the crystal's structure and ground state.", "r²SCAN+rVV10 puts Cu's and Ag's filled d levels too high, so such a compound's gap is typically 0.6 to 1.1 eV too narrow, and can close.", "With spin–orbit coupling a gap in r²SCAN+rVV10 is usually too narrow, so it needn't be nearer the real one than the gap without."], "caution": "Some of these results are doubtful; see the notes after them.", "values": {"largest_longitudinal_e_C_per_m2": 0.18, "largest_longitudinal_d_pC_per_N": null, "largest_shear_d_pC_per_N": null, "size_of_hydrostatic_d_pC_per_N": 0.0, "largest_longitudinal_g_mV_m_per_N": null, "largest_thickness_coupling_k2_percent": 0.4, "largest_shear_thickness_coupling_k2_percent": null, "largest_clamped_film_e31f_C_per_m2": 0.3, "largest_harvesting_figure_GPa": 0.88, "e_C_per_m2": {"e14": 0.19, "e25": 0.3, "e36": -0.01}, "d_pC_per_N": null, "elastic_constants_GPa": {"C11": 65.8, "C12": 46.0, "C13": 45.1, "C22": 74.5, "C23": 48.5, "C33": 62.6, "C44": 19.6, "C55": 17.2, "C66": 24.8}}, "structure": {"cell": {"a": 6.056, "b": 6.284, "c": 11.436}, "sites": [["Ag", "4c", 0, 0.25, 0.1086], ["Ga", "4c", 0, 0.25, 0.6192], ["Te", "4a", 0.7381, 0, 0.25], ["Se", "4b", 0.25, 0.9623, 0]], "relaxed_in": "r²SCAN+rVV10", "starting_structure": "a calculated one from the Materials Project"}, "ground_state": {"method": "r²SCAN+rVV10", "program": "dft", "energy_above_hull_meV_per_atom": 15, "magnetic_order": "none"}, "notes_on_the_results": {"notes": ["Strain coefficients, for a free crystal, as calculated but too unsure to count: d₁₄ = 9.5, d₂₅ = 17.5 and d₃₆ = −0.5 pC/N.", "The longitudinal e is largest in size along (x, y, z) = (0.58, 0.58, 0.58), at +0.18 C/m². Of that, −0.69 comes from the electrons with the atoms held, and +0.87 from the atoms' shifts.", "A plate's most nearly longitudinal thickness vibration has a coupling k² of up to 0.4%, with the plate's normal along (x, y, z) = (0.57, 0.57, 0.59). Along it, the static permittivity with the cell held is 11.4, and the stiffness against stretching is 81 GPa. A shear thickness vibration's k² is too unsure to count as a result, since a small error in the forces would change it by more than a quarter.", "In a film that its substrate holds in the plane, the transverse coefficient e₃₁,f, which is the charge on its faces for a stretch in the plane, is up to 0.30 C/m² in size, with the film's normal along b. With that normal, e₃₁,f is −0.30 C/m² for a stretch along (x, y, z) = (0.71, 0.00, −0.71), against +0.30 for one across that. Of the −0.30, +0.54 comes from the electrons with the atoms held, and −0.84 from the atoms' shifts. The harvesting figure e₃₁,f²/ε is up to 0.88 GPa, with the normal along b, where the film's relative permittivity is 11.5.", "The strain coefficients d are too unsure to count one by one, since together they would change by more than a quarter with C₁₁, C₂₂, … C₆₆ each 1 GPa stiffer and the vibrations stiffer by their likely error. Most of that change comes from the vibrations, the lowest of which is at 16 cm⁻¹. So stiffened, the largest longitudinal d would be 3.5 pC/N, a plate's largest voltage coefficient g would be 34.1 mV m/N and the largest shear coefficient would be 11.0 pC/N. The crystal isn't polar, so an equal pressure on all sides gives no polarisation.", "Those oversensitive figures came out as follows: the shear k² 3.1%, the largest longitudinal d 5.1 pC/N, a plate's largest g 49.1 mV m/N and the largest shear coefficient 17.5 pC/N.", "The electrons' and the atoms' parts largely cancel, so e and the figures that follow from it are rough.", "The lowest vibration at Γ, at 16 cm⁻¹, is too near zero to tell whether the crystal would distort."]}, "run_times": {"this_property": ["r²SCAN+rVV10 finite-difference Γ-point phonons with their ground state (8 atoms, 5×5×5 k-mesh): 2.9 min on 4 vCPUs (AMD EPYC 9R45).", "r²SCAN DFPT permittivity and Born charges with their ground state (8 atoms, 5×5×5 k-mesh, 7×7×7 k-mesh for the density and further k-points of its own for the field's response): 1.9 min on 16 vCPUs (AMD EPYC).", "r²SCAN+rVV10 single point with Berry-phase polarisation, 7 runs (8 atoms, 8×8×8 k-mesh): 2.2 to 4.1 min each on 4 vCPUs, summing to 22 min.", "Together these used 2.2 vCPU-hours."]}}